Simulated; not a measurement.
{"formula": "NaLuO2", "space_group": "R-3m", "property": "relaxed structure and formation energy", "method": {"name": "r²SCAN", "program": "dft", "known_error": "On oxides and halides in our tests, it missed measured formation enthalpies by 0.07 eV per atom and volumes by 1% on average. Its competing phases and elements may have used any of our builds. Put on one zero, their energies agreed within 0.13 meV per atom in nine of ten, but about one magnetic run in fifty ended in another state."}, "notes": ["A learned potential took the relaxation's first steps, and DFT finished it. No distortion of lower symmetry was looked for, except any that an order of spins or orbitals brings, so the crystal may be unstable against one.", "The hull is built from a list of measured and predicted phases of these elements, in the same method. Most of those were relaxed by a learned potential and then loosely by DFT, which in a few left the potential's cell as it was.", "The formation energy is relative to bcc Na, hcp Lu (ferromagnetic in r²SCAN, unlike the real metal; the moments lower that metal by about 25 meV per Lu atom) and O₂ molecules.", "The relaxed crystal is itself among the listed phases, one from the Materials Project.", "The gap in r²SCAN is typically 20 to 30% too narrow, by our tests."], "values": {"formation_energy_eV_per_atom": -3.062, "energy_above_hull_meV_per_atom": 0, "cohesive_energy_eV_per_atom": 5.83, "band_gap_eV": 4.42, "gap_is_direct": true, "least_direct_gap_eV": 4.42, "density_g_per_cm3": 7.31, "volume_Å3_per_atom": 13.05, "magnetic_order": "none", "dimensions_of_bonding": 3, "is_polar": false, "nearest_neighbours_Å": {"Lu–O": 2.24, "Na–O": 2.48}, "neighbours": {"Na": "6 O at 2.48 Å [NaO₆ octahedron, angles 84 to 96°]", "Lu": "6 O at 2.24 Å [LuO₆ octahedron, angles 84 to 96°]", "O": "3 Lu at 2.24 Å and 3 Na at 2.48 Å"}, "shortest_distances_of_other_pairs_Å": {"Na–Na": 3.32, "Lu–Lu": 3.32, "Na–Lu": 3.34}, "lowest_mixture_of_other_formulas": [{"formula": "Lu2O3", "space_group": "Ia-3", "share_of_atoms": 0.625, "formation_energy_eV_per_atom": -3.86, "structure_is_from": "the Materials Project"}, {"formula": "Na2O", "space_group": "Fm-3m", "share_of_atoms": 0.375, "formation_energy_eV_per_atom": -1.356, "structure_is_from": "the Materials Project"}], "energy_above_that_mixture_meV_per_atom": -141}, "structure": {"cell": {"a": 3.317, "c": 16.441}, "sites": [["Na", "3a", 0, 0, 0], ["Lu", "3b", 0, 0, 0.5], ["O", "6c", 0, 0, 0.2371]], "relaxed_in": "r²SCAN", "before_relaxation": {"source": "a calculated one from the Materials Project", "space_group": "R-3m", "cell": {"a": 3.294, "c": 16.352}, "sites": [["Na", "3a", 0, 0, 0], ["Lu", "3b", 0, 0, 0.5], ["O", "6c", 0, 0, 0.2363]]}}, "notes_on_the_results": {"notes": ["Through its 6 O, Na shares edges with 6 Na and 6 Lu, and corners with 6 Lu. Through its 6 O, Lu shares edges with 6 Na and 6 Lu, and corners with 6 Na.", "Another structure of this formula, one from the Materials Project in space group C2/c, lies 1 meV per atom below the crystal, which counts as a tie, and its volume is about 2% smaller.", "No moments survive from a start with parallel spins.", "The band gap is direct, at Γ."]}, "run_times": {"relaxation_and_ground_state": ["The learned potential PET-MAD, first guess at the structure, which DFT may not use (4 atoms): 8 s on 4 vCPUs (AMD EPYC).", "r²SCAN single point, 2 runs (4 atoms): 3 s (864 k-points) and 5 s (196 k-points, spin-polarised) on 4 vCPUs.", "r²SCAN relaxation (4 atoms, 196 k-points, 5 steps): 6 s on 4 vCPUs (Intel Xeon Platinum 8375C).", "r²SCAN single point with band energies, 2 runs (4 atoms, 196 k-points): 4 s (bands at 13 k-points) and 6 s (bands at 150 k-points) on 4 vCPUs (Intel Xeon).", "Together these used 2.1 vCPU-minutes."]}}